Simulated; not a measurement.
{"material": "amorphous Si₀.₉Tm₀.₁O₁.₉₅ on 4H-SiC", "family": "amorphous insulators on GaN and silicon carbide", "design": {"channel": "4H-SiC", "host": "Si", "guest": "Tm", "share": 0.1, "nitrogen": 0}, "what": "one cell of amorphous Si₀.₉Tm₀.₁O₁.₉₅", "formula": "Tm4O76Si35", "method": "Quenched from the melt with the learned potential PET-MAD, which also gave the vibrations, and relaxed with its cell in r²SCAN (our DFT code). The gap with vibrations is from one snapshot, so its difference from the gap at rest is noisy. A gap is at Γ. It passes over one filled level for every 20 anions, and up to as many empty ones that are spread over fewer than ten atoms. The optical permittivity is from r²SCAN in VASP.", "check_against_measurements": {"summary": "Barriers for holes were compared with 18 photoemission values from three groups, mostly of simple oxides on GaN. A change of insulator within one group's values was 0.63 eV off, against 1.03 eV for predicting no change, but among the metal oxides alone it was hardly better than predicting no change. Barriers for electrons failed the same check (1.6 eV off, no better than no change), and oxynitrides, the interface's own dipole and the other properties are unchecked.", "properties": {"barrier for holes": {"bar": "missed, with an error in a change of 0.63 eV, where 0.5 was allowed and predicting no change gives 1.03", "least_change_taken_as_resolved": "0.65 eV"}}, "failed": {"barrier for electrons": "an error in a change of 1.63 eV, against a bar of 0.50 and 1.60 for predicting no change"}}, "known_limit": "Against 12 measured cases on GaN and SiC, ten of this method's conduction edges were within about 0.8 eV, as often high as low. MgO's was about 3 eV too low, and that of an oxide of Al and Ti 1.5 eV too high. So a change in the barrier for electrons between insulators was no better than predicting none. Where our DFT code holds a lanthanide's 4f shell in the core, it uses pslibrary's PAW files with an added f projector. That projector was set by agreement with VASP, so a repeat in VASP isn't wholly independent.", "caveats": ["The learned potential treated Tm as Lu. DFT has Tm with its 4f shell in the core, so the edges leave out any 4f levels.", "By our own rule, a cell is partly crystallised if its cations' strongest Bragg peak is over half a perfect crystal's. Glassy ones have 0.15 to 0.4 of it, and some lie between.", "The hybrid's gaps of these glasses can miss those of real films by about 2 eV either way. Silica's is 9.9 eV against a measured 8.9 (Afanas'ev and Stesmans, 2000), and MgO's barriers on GaN are 2.3 eV for holes and 0.1 for electrons, against a measured 1.2 and 2.8 (Supardan and colleagues, 2019)."], "quench_ps": 13.8, "partly_crystallised": false, "density_g_cm3": 2.77, "optical_permittivity_zz": 2.227, "gap_ev": {"r2scan": 5.797, "hse06": 6.881, "dielectric_dependent_pbe0": 9.662, "dielectric_dependent_pbe0_with_vibrations": 9.246}, "cations": {"Si": {"anions_around": 4.0, "median_bond_angstrom": 1.619}, "Tm": {"anions_around": 5.5, "median_bond_angstrom": 2.231}}, "largest_force_left_ev_angstrom": 0.028, "structure_from_learned_potential": {"lattice_angstrom": [[11.983, 0.0, 0.0], [0.0, 11.983, 0.0], [0.0, 0.0, 11.983]], "sites_fractional": [["O", 0.4932, 0.3424, 0.0629], ["O", 0.9754, 0.2368, 0.1109], ["O", 0.5729, 0.6708, 0.6813], ["O", 0.1771, 0.3523, 0.5631], ["Si", 0.1276, 0.461, 0.6212], ["O", 0.6748, 0.0703, 0.6728], ["O", 0.5756, 0.9008, 0.0373], ["Si", 0.8207, 0.337, 0.4878], ["Si", 0.8947, 0.4678, 0.9244], ["Si", 0.3773, 0.0809, 0.2491], ["O", 0.1803, 0.909, 0.9138], ["Si", 0.8793, 0.9696, 0.0302], ["Si", 0.0193, 0.853, 0.5397], ["O", 0.7817, 0.8939, 0.9771], ["Si", 0.6716, 0.197, 0.6241], ["O", 0.9915, 0.7828, 0.4253], ["Si", 0.621, 0.7808, 0.7404], ["Tm", 0.7844, 0.5819, 0.1625], ["Si", 0.0092, 0.1643, 0.9967], ["Si", 0.8633, 0.7805, 0.3776], ["O", 0.5853, 0.2001, 0.5174], ["O", 0.904, 0.0861, 0.9607], ["O", 0.8509, 0.3498, 0.9807], ["O", 0.5454, 0.8863, 0.7046], ["Si", 0.8278, 0.7455, 0.6202], ["Si", 0.8757, 0.5003, 0.6639], ["O", 0.5723, 0.3157, 0.2634], ["O", 0.4503, 0.0892, 0.3624], ["O", 0.8389, 0.911, 0.3437], ["O", 0.3302, 0.7834, 0.8202], ["O", 0.2815, 0.9878, 0.7398], ["Si", 0.1044, 0.2622, 0.7748], ["O", 0.271, 0.5214, 0.391], ["O", 0.319, 0.3037, 0.4081], ["O", 0.1226, 0.4151, 0.7585], ["O", 0.8558, 0.0099, 0.1562], ["Si", 0.3303, 0.0382, 0.6235], ["Si", 0.4753, 0.9878, 0.04], ["O", 0.2528, 0.4042, 0.9235], ["O", 0.986, 0.9807, 0.5329], ["O", 0.2471, 0.061, 0.2759], ["O", 0.6263, 0.7592, 0.8758], ["O", 0.9516, 0.7923, 0.6401], ["O", 0.4193, 0.9825, 0.1642], ["Si", 0.8613, 0.3199, 0.1116], ["O", 0.0005, 0.5004, 0.6087], ["O", 0.1497, 0.8376, 0.5669], ["O", 0.9933, 0.8964, 0.0245], ["O", 0.1209, 0.196, 0.4239], ["O", 0.1745, 0.3742, 0.2611], ["O", 0.5224, 0.1159, 0.0292], ["Tm", 0.9745, 0.1476, 0.5219], ["Si", 0.5619, 0.3764, 0.7755], ["O", 0.9116, 0.1319, 0.3395], ["O", 0.6632, 0.1291, 0.329], ["O", 0.7953, 0.2228, 0.5658], ["O", 0.5458, 0.4532, 0.6658], ["O", 0.9478, 0.328, 0.4503], ["O", 0.6022, 0.5075, 0.1493], ["O", 0.3858, 0.1972, 0.182], ["Si", 0.3357, 0.6525, 0.8559], ["Si", 0.6895, 0.2546, 0.2841], ["O", 0.3408, 0.2135, 0.9696], ["Si", 0.2268, 0.2467, 0.4899], ["O", 0.332, 0.9416, 0.528], ["O", 0.7441, 0.3355, 0.3784], ["O", 0.4579, 0.0712, 0.6509], ["O", 0.4139, 0.6302, 0.9612], ["O", 0.8238, 0.622, 0.6723], ["O", 0.2093, 0.5641, 0.5966], ["O", 0.8407, 0.6933, 0.2799], ["O", 0.391, 0.9618, 0.9374], ["O", 0.0335, 0.2138, 0.6775], ["Si", 0.1704, 0.9502, 0.2603], ["Si", 0.5699, 0.0996, 0.4239], ["Si", 0.3216, 0.2988, 0.8688], ["Si", 0.1524, 0.4845, 0.8827], ["O", 0.3867, 0.5828, 0.751], ["O", 0.2717, 0.1491, 0.5724], ["Si", 0.4843, 0.5711, 0.6588], ["Si", 0.2993, 0.9115, 0.8507], ["O", 0.0325, 0.4852, 0.9425], ["Si", 0.1193, 0.9451, 0.0265], ["O", 0.7963, 0.4356, 0.5756], ["Si", 0.5686, 0.9965, 0.6309], ["O", 0.8283, 0.563, 0.9896], ["O", 0.0403, 0.9768, 0.2712], ["O", 0.4284, 0.5665, 0.5375], ["Si", 0.3026, 0.593, 0.4987], ["Tm", 0.5784, 0.5803, 0.9806], ["O", 0.5872, 0.9843, 0.4954], ["Si", 0.2902, 0.4068, 0.319], ["O", 0.8791, 0.4512, 0.7897], ["O", 0.1876, 0.9016, 0.1343], ["O", 0.049, 0.2469, 0.8973], ["O", 0.7898, 0.7504, 0.4905], ["O", 0.6803, 0.7094, 0.0719], ["O", 0.6124, 0.4501, 0.8733], ["O", 0.889, 0.4228, 0.1925], ["Si", 0.6715, 0.8181, 0.9948], ["O", 0.1101, 0.0821, 0.0329], ["O", 0.4377, 0.3277, 0.8092], ["O", 0.2049, 0.6066, 0.8671], ["Si", 0.4394, 0.2188, 0.0604], ["Si", 0.5159, 0.4069, 0.1826], ["Si", 0.9085, 0.0096, 0.2822], ["O", 0.3096, 0.7241, 0.4774], ["O", 0.7426, 0.8155, 0.697], ["O", 0.397, 0.4371, 0.239], ["Tm", 0.0293, 0.2874, 0.2951], ["O", 0.7587, 0.2502, 0.167], ["O", 0.2363, 0.2367, 0.7833], ["O", 0.2139, 0.865, 0.3532], ["O", 0.6414, 0.277, 0.7269], ["Si", 0.2518, 0.8439, 0.4805]]}, "structure_after_r2scan": {"lattice_angstrom": [[12.199, -0.258, 0.08], [-0.258, 12.014, -0.165], [0.08, -0.165, 11.769]], "sites_fractional": [["O", 0.4956, 0.3371, 0.0629], ["O", 0.9722, 0.2436, 0.1126], ["O", 0.58, 0.6685, 0.6711], ["O", 0.183, 0.3505, 0.5671], ["Si", 0.1348, 0.4599, 0.6246], ["O", 0.6666, 0.075, 0.675], ["O", 0.5734, 0.9047, 0.0377], ["Si", 0.8261, 0.3362, 0.4916], ["Si", 0.9049, 0.4726, 0.9289], ["Si", 0.375, 0.0767, 0.2513], ["O", 0.1768, 0.9146, 0.9091], ["Si", 0.8776, 0.9664, 0.0271], ["Si", 0.0267, 0.8548, 0.541], ["O", 0.7768, 0.894, 0.9718], ["Si", 0.6688, 0.2007, 0.6269], ["O", 0.986, 0.7811, 0.4289], ["Si", 0.6202, 0.7809, 0.737], ["Tm", 0.7796, 0.5847, 0.1585], ["Si", 0.0077, 0.1647, 0.0003], ["Si", 0.8596, 0.782, 0.3851], ["O", 0.5865, 0.2006, 0.5178], ["O", 0.903, 0.0847, 0.9623], ["O", 0.8535, 0.3543, 0.9794], ["O", 0.5493, 0.8824, 0.6953], ["Si", 0.8329, 0.7516, 0.6302], ["Si", 0.8895, 0.5064, 0.666], ["O", 0.5798, 0.3206, 0.2647], ["O", 0.4492, 0.0892, 0.364], ["O", 0.8403, 0.9127, 0.3566], ["O", 0.3213, 0.7842, 0.8104], ["O", 0.2795, 0.9877, 0.7358], ["Si", 0.1051, 0.2628, 0.7768], ["O", 0.2702, 0.5144, 0.3892], ["O", 0.3199, 0.3005, 0.4073], ["O", 0.1249, 0.4127, 0.7626], ["O", 0.8556, 0.9995, 0.1586], ["Si", 0.3277, 0.0366, 0.6171], ["Si", 0.4724, 0.9851, 0.0372], ["O", 0.2541, 0.4046, 0.929], ["O", 0.0217, 0.985, 0.5265], ["O", 0.2477, 0.052, 0.2838], ["O", 0.6121, 0.7613, 0.8745], ["O", 0.9487, 0.8174, 0.6469], ["O", 0.415, 0.9791, 0.1629], ["Si", 0.8611, 0.3251, 0.1118], ["O", 0.0127, 0.5011, 0.6101], ["O", 0.1492, 0.8173, 0.5661], ["O", 0.988, 0.8957, 0.0157], ["O", 0.1202, 0.1954, 0.426], ["O", 0.1823, 0.3617, 0.2541], ["O", 0.5161, 0.1148, 0.0242], ["Tm", 0.9725, 0.1441, 0.5241], ["Si", 0.5551, 0.3818, 0.7729], ["O", 0.9159, 0.1285, 0.3399], ["O", 0.6591, 0.13, 0.322], ["O", 0.7936, 0.2253, 0.5713], ["O", 0.5378, 0.4509, 0.6589], ["O", 0.951, 0.3238, 0.4545], ["O", 0.5997, 0.5102, 0.1483], ["O", 0.3839, 0.1921, 0.1838], ["Si", 0.3334, 0.6582, 0.854], ["Si", 0.6907, 0.2561, 0.2823], ["O", 0.3367, 0.2126, 0.9701], ["Si", 0.2281, 0.2438, 0.4913], ["O", 0.323, 0.9397, 0.5182], ["O", 0.7503, 0.3316, 0.3816], ["O", 0.4553, 0.0645, 0.6453], ["O", 0.4023, 0.6462, 0.9666], ["O", 0.8454, 0.6288, 0.6772], ["O", 0.2189, 0.5632, 0.6007], ["O", 0.833, 0.6977, 0.2821], ["O", 0.3897, 0.9561, 0.9333], ["O", 0.0325, 0.2137, 0.6791], ["Si", 0.1653, 0.9438, 0.2609], ["Si", 0.5688, 0.0999, 0.4208], ["Si", 0.3188, 0.2987, 0.8712], ["Si", 0.157, 0.4822, 0.8895], ["O", 0.395, 0.5871, 0.7538], ["O", 0.2749, 0.1481, 0.5703], ["Si", 0.4858, 0.5706, 0.6542], ["Si", 0.2946, 0.9114, 0.8458], ["O", 0.0401, 0.482, 0.9527], ["Si", 0.1128, 0.9472, 0.0235], ["O", 0.8077, 0.4403, 0.5774], ["Si", 0.5653, 0.9956, 0.6263], ["O", 0.8454, 0.5717, 0.9923], ["O", 0.0385, 0.9718, 0.2711], ["O", 0.4295, 0.57, 0.5322], ["Si", 0.3059, 0.5918, 0.4957], ["Tm", 0.5593, 0.5889, 0.9844], ["O", 0.5869, 0.985, 0.4885], ["Si", 0.2936, 0.3994, 0.317], ["O", 0.8913, 0.4568, 0.7917], ["O", 0.1794, 0.9018, 0.1291], ["O", 0.051, 0.2468, 0.9018], ["O", 0.7886, 0.7512, 0.5008], ["O", 0.6743, 0.7124, 0.0684], ["O", 0.6018, 0.4639, 0.8706], ["O", 0.8815, 0.4317, 0.1934], ["Si", 0.6649, 0.821, 0.9934], ["O", 0.1031, 0.0839, 0.0387], ["O", 0.4334, 0.329, 0.8093], ["O", 0.2072, 0.6038, 0.8648], ["Si", 0.4356, 0.2147, 0.059], ["Si", 0.5201, 0.4044, 0.184], ["Si", 0.9106, 0.0043, 0.2841], ["O", 0.3115, 0.7214, 0.4674], ["O", 0.7459, 0.8138, 0.7107], ["O", 0.4031, 0.4322, 0.2415], ["Tm", 0.0331, 0.2821, 0.2969], ["O", 0.7601, 0.2491, 0.1637], ["O", 0.2332, 0.2367, 0.7831], ["O", 0.2019, 0.8525, 0.348], ["O", 0.6362, 0.2843, 0.729], ["Si", 0.2469, 0.8342, 0.4744]]}, "run_times": ["r²SCAN and HSE06 on the channel's crystal in our DFT code (8 atoms): 8 s on 16 vCPUs (Intel Xeon).", "melt, quench and vibrations of the glass with PET-MAD, 6 runs (115 atoms): 1,721 to 2,718 s each on 4 vCPUs (AMD EPYC).", "r²SCAN relaxation of the glass in our DFT code, 6 runs (115 atoms): 211 to 540 s each on 16 vCPUs (Intel Xeon).", "levels of the glass in our DFT code, once with HSE06 and twice with dielectric-dependent PBE0, 6 runs (115 atoms): 293 to 575 s each on 16 vCPUs (Intel Xeon).", "melt and quench of the insulator on the channel with PET-MAD, 10 runs (286 atoms): 1,356 to 2,663 s each on 16 vCPUs (AMD EPYC).", "r²SCAN relaxation of the stack in our DFT code, 10 runs (382 atoms): 235 to 576 s each on 16 vCPUs (Intel Xeon)."]}